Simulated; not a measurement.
{"formula": "Na3Y2ScSe6", "space_group": "C2/m", "property": "refractive index and optical absorption", "method": {"name": "r²SCAN+rVV10 by independent particles, moved to HSE06's gap, without excitons, local fields, phonons or spin–orbit coupling", "program": "dft", "known_error": "In our tests on 54 crystals with direct gaps over 1.2 eV, it missed the refractive index measured below the gap by 3% on average, while Abbe numbers were about a quarter too high, and absorption near the edge was often only half the measured."}, "notes": ["The onsets share the error of HSE06's gap. In our tests on 150 semiconductors to which it gave 1 to 4 eV, HSE06 missed the measured gap by 0.3 eV on average, and was up to about 1 eV too narrow in ionic ones.", "Coordinates of k are in the reciprocal axes of the conventional cell.", "The remaining notes are on the crystal's structure and ground state.", "The gap in r²SCAN+rVV10 is typically 20 to 30% too narrow, by our tests."], "caution": "Some of these results are doubtful; see the notes after them.", "structure": {"cell": {"a": 7.011, "b": 12.146, "c": 7.245, "beta": 108.86}, "sites": [["Na", "2a", 0, 0, 0], ["Na", "4g", 0, 0.3312, 0], ["Y", "4h", 0, 0.1664, 0.5], ["Sc", "2d", 0, 0.5, 0.5], ["Se", "4i", 0.2552, 0, 0.7287], ["Se", "8j", 0.2372, 0.3392, 0.7292]], "relaxed_in": "r²SCAN+rVV10", "starting_structure": "a calculated one from the Alexandria database"}, "values": {"refractive_index_at_long_wavelengths": 2.39, "electronic_permittivity": 5.72, "refractive_index_at_589_nm": 2.56, "refractive_index_at_589_nm_by_polarisation": {"perpendicular to the ab plane": 2.43, "along b": 2.63, "along a": 2.63}, "birefringence_at_long_wavelengths": 0.141, "birefringence_at_589_nm": 0.199, "abbe_number": null, "onset_of_direct_absorption_at_1_per_μm_eV": 3.32, "onset_above_band_gap_eV": 0.82, "onset_of_direct_absorption_at_10_per_μm_eV": 3.44, "direct_absorption_at_589_nm_per_μm": 0, "efficiency_of_an_ideal_solar_cell_0.5_μm_thick_by_direct_absorption_percent": 1.6}, "ground_state": {"method": "r²SCAN+rVV10", "program": "dft", "energy_above_hull_meV_per_atom": 7, "magnetic_order": "none"}, "notes_on_the_results": {"notes": ["Every transition is moved up by 0.57 eV, which makes the least direct gap 3.05 eV, as in HSE06. The band gap in HSE06 is 2.50 eV, and without phonons nothing is absorbed between the two.", "The transition across r²SCAN+rVV10's least direct gap, at a point near k = (0, 0.76, 0), is forbidden or nearly so: its Kane energy 2|p|²/m is under 0.01 eV. The first transition at that point whose mean Kane energy is 1 eV or more lies 0.76 eV higher.", "The polarisations' onsets lie close together: their spread, from where one reaches 1 per μm to where all do, is 0.03 eV.", "Up to 10 eV, the mean ε₂, smoothed by 0.1 eV, has peaks of 9.8 at 3.8 eV and 7.2 at 6.3 eV.", "The mean index rises by 0.1585 from 656 to 486 nm, for an Abbe number of 9.9, which doesn't count, since with phonons the crystal would absorb some of that light across its indirect gap.", "Sunlight (AM1.5G) offers 6.2 mA/cm² above the band gap of 2.50 eV, of which a film 500 nm thick on a mirror, with no reflection at its front, absorbs 0.8 by direct transitions. With only the radiative loss of a perfect absorber with that gap, a film's efficiency would be 1.6%. With so indirect a gap a real film also absorbs with a phonon's help, as silicon does, and could be far more efficient.", "Spin–orbit coupling, which is left out, narrows the band gap by 0.16 eV, but hardly changes the least direct one."]}, "run_times": {"this_property": ["HSE06 single point with band energies (12 atoms, 36 k-points, bands at 4 k-points): 17 s on 16 vCPUs (AMD EPYC).", "r²SCAN+rVV10 single point with independent-particle optics (12 atoms, 4×4×4 k-mesh, 147 bands, k·p interpolation between the k-points): 88 s on 4 vCPUs (Intel Xeon).", "r²SCAN+rVV10 single point with independent-particle optics (12 atoms, 4×4×4 k-mesh, 1 k-point for the optics, 37 empty bands): 40 s on 4 vCPUs (Intel Xeon).", "Together these used 13 vCPU-minutes."]}}